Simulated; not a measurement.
{"formula": "CaPdZn2", "space_group": "Pnma", "property": "electric field gradients and quadrupole couplings", "method": {"name": "r²SCAN", "program": "our DFT code", "known_error": "In our tests on 74 crystals, 83 quadrupole couplings of various elements lay typically 10% from the measured ones, and within 25% four times in five, though small ones can be far off."}, "notes": ["The gradients are for atoms at rest. Vzz is the tensor's principal value of largest size. A coupling is the size of eQVzz/h, for the isotope's tabulated quadrupole moment Q (Stone, IAEA, INDC(NDS)-0833, 2021).", "The gradient at Pd is what is left of large parts that cancel. In our repeats of gradients over 0.3 × 10²¹ V/m² that passed our other checks, our DFT code's and VASP's sizes differed by over a quarter at 3 of 36 sites of Pd and 12 of 55 of Pt."], "caution": "Some of these results are doubtful; see the notes after them.", "values": {"sites": {"Ca": {"Vzz_1e21_V_per_m2": 2.18, "asymmetry": 0.88, "isotope": "43Ca", "quadrupole_coupling_size_MHz": 2.15, "highest_NQR_line_MHz": 0.422}, "Pd": {"Vzz_1e21_V_per_m2": 10.7, "asymmetry": 0.26, "isotope": "105Pd", "quadrupole_coupling_size_MHz": 171, "highest_NQR_line_MHz": 50.6}, "Zn": {"Vzz_1e21_V_per_m2": 7.31, "asymmetry": 0.57, "Vzz_axis": "at 89° to its shortest bond (to Pd)", "isotope": "67Zn", "quadrupole_coupling_size_MHz": 21.6, "highest_NQR_line_MHz": 6.12}}}, "structure": {"cell": {"a": 7.599, "b": 7.084, "c": 5.65}, "sites": [["Ca", "4c", 0.0382, 0.25, 0.1093], ["Pd", "4c", 0.3676, 0.25, 0.8502], ["Zn", "8d", 0.1587, 0.0591, 0.5836]], "relaxed_in": "r²SCAN", "starting_structure": "a guess, made by putting other elements into another crystal's structure, and relaxing or resizing it with learned potentials"}, "ground_state": {"method": "r²SCAN", "program": "our DFT code", "energy_above_hull_meV_per_atom": 10, "magnetic_order": "none"}, "notes_on_the_results": {"notes": ["At Ca and Pd, a coarser mesh of k-points may change the gradient by up to a quarter, or by 0.04 × 10²¹ V/m² where it is small.", "Where the asymmetry is near 1, Vzz's sign and axis say little."]}, "run_times": {"this_property": ["Our DFT code, r²SCAN single point with electric field gradients, 2 runs (16 atoms): 16 s (300 k-points) and 25 s (576 k-points) on 16 vCPUs (AMD EPYC)."]}}